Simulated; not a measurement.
{"formula": "BaIr2Zn2", "space_group": "I4/mmm", "property": "electric field gradients and quadrupole couplings", "method": {"name": "r²SCAN", "program": "dft", "known_error": "These runs use's own PAW data, which differ from the ground state's."}, "notes": ["The gradients are for atoms at rest. Vzz is the tensor's principal value of largest size. A coupling is the size of eQVzz/h, for the isotope's tabulated quadrupole moment Q (Stone, IAEA, INDC(NDS)-0833, 2021).", "Spin–orbit coupling is left out, which can move the gradients at and beside Ir. In our tests it moved some heavy elements' by next to nothing, and Bi's in Bi₂Se₃ by over half."], "caution": "Some of these results are doubtful; see the notes after them.", "values": {"sites": {"Ba": {"Vzz_1e21_V_per_m2": 3.72, "asymmetry": 0.0, "isotope": "137Ba", "quadrupole_coupling_size_MHz": 21.2, "highest_NQR_line_MHz": 10.6}, "Ir": {"Vzz_1e21_V_per_m2": 8.58, "asymmetry": 0.0, "Vzz_axis": "along c (towards a neighbouring Ir)", "isotope": "191Ir", "quadrupole_coupling_size_MHz": 169, "highest_NQR_line_MHz": 84.7}, "Zn": {"Vzz_1e21_V_per_m2": 1.91, "asymmetry": 0.0, "isotope": "67Zn", "quadrupole_coupling_size_MHz": 5.62, "highest_NQR_line_MHz": 1.69}}}, "structure": {"cell": {"a": 4.43, "c": 10.244}, "sites": [["Ba", "2a", 0, 0, 0], ["Ir", "4e", 0, 0, 0.3815], ["Zn", "4d", 0, 0.5, 0.25]], "relaxed_in": "r²SCAN", "starting_structure": "a calculated one from the Open Quantum Materials Database"}, "ground_state": {"method": "r²SCAN", "program": "dft", "energy_above_hull_meV_per_atom": 98, "magnetic_order": "none"}, "notes_on_the_results": {"notes": ["By Löwdin's projections in the DFT code, Ir's d orbitals hold 8.32 electrons, and dxy + dx²−y² − (dxz + dyz)/2 − dz² is +0.36, with z along the axis of Vzz. These counts move charge from anions to cations, so they compare only between sites with like neighbours, and to about 0.03 electron. A positive imbalance makes Vzz more positive, but uneven p orbitals, which aren't counted, often outweigh it.", "The gradient at Ir is less sure than the known error says.", "At Ba and Zn, a coarser mesh of k-points may change the gradient by up to a quarter, or by 0.04 × 10²¹ V/m² where it is small."]}, "run_times": {"this_property": ["r²SCAN single point with electric field gradients (5 atoms, 4,000 k-points): 20 s on 4 vCPUs (Intel Xeon).", "r²SCAN single point with electric field gradients on a coarser k-mesh as a check (5 atoms, 2,025 k-points): 30 s on 4 vCPUs (Intel Xeon).", "r²SCAN single point (5 atoms, 864 k-points): 21 s on 4 vCPUs (Intel Xeon).", "Together these used 4.7 vCPU-minutes."]}}